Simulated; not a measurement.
{"formula": "C10H14ClNO3", "space_group": "P2_1", "property": "band gap", "method": {"name": "HSE06, without phonons or spin–orbit coupling, but for the values that name the coupling", "program": "dft", "known_error": "In our tests on crystals of molecules or rare-gas atoms, HSE06's gap was 2 to 4.6 eV narrower than our G₀W₀'s and 3.8 narrower than one measured band gap, though 0.3 above one edge of absorption."}, "notes": ["HSE06's band edges were sought on its k-mesh, at points where the ground state's bands lie at or near their edges, and where its own levels pointed to a narrower gap. So a place that symmetry doesn't fix is usually taken from those bands, and is only rough.", "Coordinates of k are in the reciprocal axes of the conventional cell."], "caution": "The crystal's structure or ground state is in some doubt; see the notes after the results.", "structure": {"cell": {"a": 9.515, "b": 5.388, "c": 11.245, "beta": 110.67}, "sites": [["C", "2a", 0.0429, -0.0144, 0.1398], ["C", "2a", 0.1903, 0.6552, 0.8719], ["C", "2a", 0.1568, 0.6245, 0.5703], ["C", "2a", 0.1782, 0.5, 0.47], ["C", "2a", 0.2013, 0.9993, 0.7171], ["C", "2a", 0.2289, 0.8501, 0.6145], ["C", "2a", 0.2654, 0.8906, 0.8511], ["C", "2a", 0.2707, 0.6012, 0.4098], ["C", "2a", 0.3254, 0.9433, 0.5563], ["C", "2a", 0.3463, 0.8233, 0.4547], ["H", "2a", 0.0044, 0.9384, 0.039], ["H", "2a", 0.0306, 0.8256, 0.1947], ["H", "2a", 0.0801, 0.5451, 0.6123], ["H", "2a", 0.0812, 0.027, 0.696], ["H", "2a", 0.1227, 0.3249, 0.4361], ["H", "2a", 0.1584, 0.05, 0.1736], ["H", "2a", 0.2517, 0.0287, 0.9174], ["H", "2a", 0.2515, 0.1827, 0.7215], ["H", "2a", 0.3373, 0.5819, 0.2685], ["H", "2a", 0.3824, 0.118, 0.5892], ["H", "2a", 0.4525, 0.6825, 0.8475], ["H", "2a", 0.4731, 0.8232, 0.9861], ["H", "2a", 0.4182, 0.9046, 0.4088], ["H", "2a", 0.481, 0.9935, 0.8635], ["O", "2a", 0.044, 0.6921, 0.8412], ["O", "2a", 0.2557, 0.4629, 0.9127], ["O", "2a", 0.2813, 0.4789, 0.3081], ["N", "2a", 0.4288, 0.8424, 0.8884], ["Cl", "2a", 0.4361, 0.8396, 0.1711]], "relaxed_in": "r²SCAN+rVV10", "starting_structure": "a measured one from the Crystallography Open Database"}, "values": {"band_gap_eV": 4.72, "gap_type": "direct", "valence_top_at": "near k = (0.03, 0.42, 0.47)", "conduction_bottom_at": "near k = (0.03, 0.42, 0.47)", "least_direct_gap_eV": 4.72, "band_gap_with_spin_orbit_eV": 4.72}, "ground_state": {"method": "r²SCAN+rVV10", "program": "dft", "energy_above_hull_meV_per_atom": 168, "band_gap_eV": 3.83, "magnetic_order": "none"}, "notes_on_the_results": {"notes": ["The conduction bands are as low at the zone-boundary point k = (0.5, 0.5, −0.5), to within 0.01 eV.", "Spin–orbit coupling doesn't change the gap in r²SCAN on this structure, and so is taken not to change HSE06's.", "The remaining notes are on the crystal's structure and ground state.", "The crystal's relaxation moved far from the starting structure.", "Its volume ends 6% smaller than in the measured structure from which it began. The calculation leaves out thermal and zero-point expansion."]}, "run_times": {"this_property": ["HSE06 single point with band energies (58 atoms, 12 k-points, bands at 10 k-points): 82 s on 16 vCPUs (Intel Xeon).", "r²SCAN single point, 2 runs (58 atoms): 15 s (80 k-points) and 17 s (24 k-points) on 16 vCPUs.", "r²SCAN single point with band energies, 3 runs (58 atoms, 24 k-points): from 18 s (bands at 15 k-points) to 46 s (bands at 61 k-points) on 16 vCPUs (Intel Xeon), summing to 1.7 min.", "r²SCAN+SOC single point with band energies (58 atoms, 24 k-points, with a search for the band edges over many further k-points): 3.8 min on 16 vCPUs (Intel Xeon).", "Together these used 2.0 vCPU-hours.", "Of these, the runs added for a study of the band edges with spin–orbit coupling (methods run: r²SCAN, r²SCAN+SOC) used 95 vCPU-minutes.", "A calculation may also rest on runs that weren't added for it."]}}